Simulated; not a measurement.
{"formula": "BiInTe", "space_group": "Pnma", "property": "vacancy", "of": {"defect": "In vacancy", "charge": 0}, "method": {"name": "r²SCAN+rVV10 supercell, relaxed in a fixed cell", "program": "dft", "known_error": "In 25 pure metals the vacancy's energy was 0.3 eV from the measured one on average and up to 1.1 eV off, and five vacancies other than O's in compounds with a gap were 0.2 to 1.1 eV too low; no alloy or metallic compound was checked, and of magnetic compounds only two oxides, whose O vacancies were 0.3 and 0.9 eV too high."}, "notes": ["It is in a supercell of 72 atoms that repeats every 10.8 Å.", "In the compound the chemical potential of In is at most its element's, and wherever it is lower, the vacancy costs less by as much.", "This functional tends to spread holes that may really be localised, with a distortion and a deep level, and no starting structure was made to localise a single one.", "Only the neutral defect was calculated, though in a crystal with a gap a charged one may cost less.", "The values leave out spin–orbit coupling.", "The remaining notes are on the crystal's structure and ground state.", "The ground state's two gaps alone don't show whether spin–orbit coupling has inverted the bands.", "Without spin–orbit coupling, the gap in r²SCAN+rVV10 of a compound of Pb, Bi or Po can be far wider than the real one, as it is in PbTe and Bi₂Te₃.", "With spin–orbit coupling a gap in r²SCAN+rVV10 is usually too narrow, unless the bands are inverted, so it needn't be nearer the real one than the gap without."], "structure": {"cell": {"a": 17.417, "b": 4.414, "c": 5.393}, "sites": [["Bi", "4c", 0.0322, 0.25, 0.1655], ["In", "4c", 0.1699, 0.25, 0.8651], ["Te", "4c", 0.3261, 0.25, 0.0216]], "relaxed_in": "r²SCAN+rVV10", "starting_structure": "a calculated one from the Open Quantum Materials Database"}, "values": {"formation_energy_with_its_atom_put_in_its_element_eV": 2.14, "the_same_with_no_atom_moved_eV": 2.78, "element_as": "fcc In (space group Fm-3m)", "change_of_net_moment_muB": null}, "ground_state": {"method": "r²SCAN+rVV10", "program": "dft", "energy_above_hull_meV_per_atom": 0, "magnetic_order": "none"}, "notes_on_the_results": {"notes": ["Relaxing moves the nearest atoms: 3 Te by 0.05 to 0.26 Å inwards; 1 Bi by 1.34 Å inwards. The only distance that shortens by 0.4 Å or more, to under 3.6 Å, is Bi–Te, from 4.80 to 3.17 Å.", "It has no moment in this cell, where both spins share an odd number of electrons equally, though a lone vacancy would have at least one unpaired. The crystal's gap in r²SCAN+rVV10 is 0.76 eV, and the vacancy leaves 1.0 holes in the valence band or near it. Further empty levels lie down to about 0.1 eV under the conduction band. Electrons or holes crowd the band of so small a cell, and an estimate of that, 0.05 eV, has been taken off the energy.", "A learned potential (PET-OMat) gave DFT its first guess. It also pushed the atoms around this vacancy to look for other minima, and the lowest that it reached in that way led DFT to the form that counts. Such a search can miss a still lower one. Also relaxed: the same site from its first guess, 0.18 eV higher (its largest move is Bi's 0.68 Å and its shortest new contact is Bi–Te at 3.33 Å)."]}, "run_times": {"this_property": ["The learned potential PET-OMat, relaxations of a supercell with a vacancy (71 atoms, 1 defect position): 42 s on 16 vCPUs (AMD EPYC).", "r²SCAN+rVV10 relaxation in a fixed cell, 3 runs (71 atoms, 8 k-points): from 2.0 min (6 steps) to 2.5 min (7 steps) on 16 vCPUs (AMD EPYC), summing to 6.5 min.", "r²SCAN+rVV10 relaxation in a fixed cell (72 atoms, 8 k-points, 5 steps): 6 s on one H100 GPU.", "r²SCAN+rVV10 single point, 5 runs (71 atoms): from 6 s (8 k-points, spin-polarised) to 7 s (24 k-points) on one H100 GPU, summing to 32 s.", "r²SCAN+rVV10 single point, 3 runs: from 9 s (12 atoms, 144 k-points) to 2.0 min (71 atoms, 8 k-points, spin-polarised) on 16 vCPUs, summing to 4.0 min.", "r²SCAN+rVV10 single point, 2 runs: 14 s (12 atoms, 48 k-points) and 4.3 min (71 atoms, 8 k-points) on 4 vCPUs.", "Together these used 3.3 vCPU-hours and 39 s of an H100.", "Its runs, timed or not, include those on the perfect crystal, but not any shared ones behind its element's energy."]}}